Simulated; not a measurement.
{"formula": "AlCrO2Cl2", "space_group": "Pmm2", "property": "refractive index and optical absorption", "method": {"name": "r²SCAN+U+rVV10 by independent particles, moved to HSE06's gap, without excitons, local fields, phonons or spin–orbit coupling", "program": "dft", "known_error": "We have no test on magnets, and in our tests on 54 other crystals with direct gaps over 1.2 eV, it missed the refractive index measured below the gap by 3% on average."}, "notes": ["In a magnet one shift for all transitions is crude, and those within an ion's own shell, which colour many such crystals, are missing. Its magnetic order, with its orbitals, has less symmetry than the given structure, and so adds to any difference between polarisations. Domains, or warmth, would average that part out. Local fields would lower the index and the absorption most for light polarised perpendicular to its layers. In our tests on four layered semiconductors, that index less the one within the layers was 0.2 to 0.6 too high, so a large birefringence may be half the real one, and a small one many times too small or of the wrong sign.", "The onsets share the error of HSE06's gap. In our tests on 44 magnetic insulators of 3d metals, HSE06 missed the measured gap, mostly an edge of absorption, by 0.7 eV on average, and was usually too wide.", "The remaining notes are on the crystal's structure and ground state.", "In our tests on oxides, the gap in r²SCAN with a U missed measured ones by 0.5 eV on average, and was about as often too wide as too narrow.", "r²SCAN+U+rVV10 can choose the wrong magnetic order, or give one to a crystal that really has none."], "structure": {"cell": {"a": 3.147, "b": 3.757, "c": 7.758}, "sites": [["Al", "1a", 0, 0, 0], ["Cr", "1d", 0.5, 0.5, 0.2139], ["O", "1b", 0, 0.5, 0.0485], ["O", "1c", 0.5, 0, 0.1502], ["Cl", "1b", 0, 0.5, 0.433], ["Cl", "1c", 0.5, 0, 0.7836]], "relaxed_in": "r²SCAN+U+rVV10 (U = 1 eV on Cr)", "starting_structure": "a calculated one from the Open Quantum Materials Database"}, "values": {"refractive_index_at_long_wavelengths": 1.88, "electronic_permittivity": 3.55, "refractive_index_at_589_nm": 1.92, "refractive_index_at_589_nm_by_polarisation": {"along a": 1.97, "along b": 1.88, "along c": 1.91}, "birefringence_at_long_wavelengths": 0.097, "birefringence_at_589_nm": 0.092, "abbe_number": 31, "onset_of_direct_absorption_at_1_per_μm_eV": 3.99, "onset_above_band_gap_eV": 0.03, "onset_of_direct_absorption_at_10_per_μm_eV": 4.31, "direct_absorption_at_589_nm_per_μm": 0, "efficiency_of_an_ideal_solar_cell_0.5_μm_thick_by_direct_absorption_percent": 0.0}, "ground_state": {"method": "r²SCAN+U+rVV10", "program": "dft", "energy_above_hull_meV_per_atom": 90, "magnetic_order": "antiferromagnetic"}, "notes_on_the_results": {"notes": ["Every transition is moved up by 1.41 eV, which makes the least direct gap 3.97 eV, as in HSE06. That is also its band gap, to within 0.02 eV.", "The transition across r²SCAN+U+rVV10's least direct gap is forbidden or nearly so: its Kane energy 2|p|²/m is under 0.01 eV. The first transition at that point whose mean Kane energy is 1 eV or more lies 2.87 eV higher.", "Some polarisation reaches 1 per μm at 3.98 eV, and at 4.88 eV all of them do, a spread of 0.90 eV. By axis, it is first reached at 4.87 eV along a, 3.98 eV along b and 4.88 eV along c.", "Up to 11 eV, the mean ε₂, smoothed by 0.1 eV, has peaks of 0.91 at 4.3 eV, 0.86 at 5.1 eV, 3.5 at 7.1 eV and 2.8 at 8.6 eV."]}, "run_times": {"this_property": ["HSE06 single point with band energies (24 atoms, 30 k-points, bands at 8 k-points, spin-polarised): 1.7 min on 16 vCPUs (Intel Xeon).", "r²SCAN+U+rVV10 single point with independent-particle optics (24 atoms, 112 k-points, 56-point k-mesh for the optics, 183 bands, k·p interpolation between the k-points, spin-polarised): 54 s on 16 vCPUs (AMD EPYC).", "r²SCAN+U+rVV10 single point with independent-particle optics (24 atoms, 112 k-points, 1 k-point for the optics, 59 empty bands, spin-polarised): 29 s on 16 vCPUs (AMD EPYC).", "Together these used 49 vCPU-minutes."]}}